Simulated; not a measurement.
{"title": "Selective deposition: the packing of a layer of aniline on hydroxylated wurtzite ZnO(0001), with 5.6 bridging OH per nm²", "series": [{"series": "Selective deposition: a layer of aniline on each surface", "what_changes": "the surface"}, {"series": "Selective deposition: a layer of each inhibitor on hydroxylated wurtzite ZnO(0001), with 5.6 bridging OH per nm²", "what_changes": "the inhibitor"}], "layer": "a layer of C₆H₆N from aniline, held by N–Zn bonds, in place of some of the face's OH", "equation": "aniline + OH* → C₆H₆N* + H₂O", "notation": "A star marks what is bound to the surface.", "method": {"slab": "The slab was cut from the bulk crystal, with 4 bilayers, of which the lowest 2 are held. It has one OH for every two top Zn, at places that were sought with the learned potential PET-MAD and ranked in r²SCAN+rVV10. Its back has H on half of the O, which fills its bands. Its pattern was then repeated in a wider cell. For this record DFT relaxed all but the 72 held atoms of the slab's 152 (Zn₆₄H₁₆O₇₂), in a periodic cell of 12.90 by 12.90 Å at 120° (1.44 nm²) that is 30 Å high.", "dft": "Plane-wave PAW DFT in our DFT code, with a cutoff of 540 eV (around which the plane waves fade out), the Γ point alone, Gaussian smearing of 0.01 eV and a dipole correction. Each gas is one molecule in a box, at the same cutoff. Structures were converged on r²SCAN+rVV10's own forces, nearly always to 0.04 eV/Å, and to 0.1 unless a doubt says otherwise, by our optimiser, in which a learned potential only chooses the next point. Each energy is then a single point with a search for lower electronic states, magnetic ones included. The values in HSE06-D3(BJ), optB88-vdW and rev-vdW-DF2 are such single points on r²SCAN+rVV10's structures, and not those methods' own minima or saddles. VASP 6.6.1 repeated r²SCAN+rVV10's single points, with its own PAW datasets and a cutoff of 600 eV.", "form": "Its form is the product of a first reaction on the clean face: condensation of its N–H with the face's O–H group. Our rule on r²SCAN+rVV10's rates picked it as the likeliest to last, of the forms that were calculated.", "search": "Molecules were added one at a time, from 621 starts in all, which the potential PET-MAD (PET-MAD-S 1.6, learned from r²SCAN without spin), with D3(BJ) added, relaxed and ranked. In that search each took the lowest site that was left, and the earlier ones kept theirs, though DFT may have preferred other sites at each coverage. The best were also annealed from 450 K with a second learned potential. At each listed coverage DFT took a few steps from the best few of each search, and relaxed the lowest. A lower packing may exist.", "lower_forms": "In r²SCAN+rVV10, the search for a precursor's reactions on this layer found the cell with 6 molecules 0.16 eV lower and the layer with a hole 0.16 eV lower. In r²SCAN+rVV10, the search for a molecule's loss from this layer found the cell with 7 molecules 0.15 eV lower. DFT relaxed each such form, in which molecules or protons have moved. The energies below are the lowest forms', but the structures, their other properties and the run times are the first search's. r²SCAN+rVV10 in VASP wasn't run on all those forms, so some energies lack it."}, "known_errors": ["This method's transition states missed our check against measurements: r²SCAN+rVV10 put 18 of 19, mostly of small molecules on silicon and metals, lower against the gas than experiments do, and was off by 0.38 eV on average (76% of their mean size, or 3.7 decades in a rate at 250 °C), and rev-vdW-DF2 by 0.30 eV (59%). A second check judged r²SCAN+rVV10's mean errors by pass marks that we fixed beforehand. Its measurements are mostly of small molecules, and its desorptions mostly of weakly bound ones, near 200 K. The 55 free-energy barriers to desorption from metals were 22% off, mostly too high, which passes, but is no better than guessing one value for all (rev-vdW-DF2 was 30% off, mostly too low, and misses). Without Au and Ag r²SCAN+rVV10's error is 32%, which would miss. The 31 on bare oxides and graphite were 18% off, which passes (rev-vdW-DF2 was 29% off, and misses). The 20 prefactors of desorption were 1.5 decades off, mostly too high, which only just passes, but is no better than guessing one value for all. The 16 free-energy barriers to a first reaction on metals were 26% off, mostly too low, which misses (rev-vdW-DF2 was 26% off, mostly too low, and misses). The 14 free-energy barriers to a layer's decomposition on metals were 51% off, mostly too high, which misses, and is no better than guessing one value for all (rev-vdW-DF2 was 50% off, and misses). The worst was four times too high, in a perfect layer that left its fragments no free site, and 3 more layers gave no value. The 10 chances that a precursor reacts at a collision were 4.2 decades off, too high in 8, which misses, and is no better than guessing one value for all (rev-vdW-DF2 was 4.0 decades off, too high in 8, and misses). About half of those references are our estimates from the dose that saturates a face, whereas the calculation is for its best site. The 12 chances that H₂ or CH₄ reacts at a collision with a metal were 1.6 decades off, too high in 12, which passes (rev-vdW-DF2 was 1.0 decades off, too high in 10, and passes). The 43 full layers' densities were 27% off, which misses. On metals the outcome was right for 42 of 43 molecules that react on heating, and 18 of 27 that leave whole, which misses. Another 5 of its slowest cases hadn't ended. No rate was checked for a precursor of Mo, Ru or Hf, on a native oxide, or for any precursor on a layer.", "Of 30 random early layers that were searched again, twice as hard and from another seed, 28 (nine on conductors) were compared in r²SCAN+rVV10, as the other two had since been given another form. The full layer's count changed in 10 (36%), by one molecule in seven and by two in three, so its density is rough. At the same coverage the mean energy of adding moved by 0.05 eV on average (4% of its mean size), either way. The first molecule's moved by over 0.1 eV in five, and by 0.69 eV (32%) at most.", "The slab is undoped, so the field of the crystal's spontaneous polarisation isn't screened by carriers.", "Every molecule takes one form, that of the first on the clean face, and counts only if it lies about as close to the face as that. Later reactions, such as further bonds to the face or cross-links, are left out, as are the barriers to adding each molecule. The cell holds a whole number of molecules, so the density comes in steps of 0.69 per nm². A real layer has disorder and gaps that so small a cell can't show.", "Energies are electronic ones, extrapolated to no smearing, with no zero-point, thermal or entropy terms and no spin–orbit coupling. They hold for this slab and coverage, and the slab's size wasn't varied for this case.", "These are calculated steps on ideal slabs, and no forecast of whether or where a film grows, even where the methods agree. A rule that we built on such steps called 22 of 50 published cases of selective deposition rightly (44%), where always saying “no selectivity” gets 25."], "coverages": {"about": "An energy of adding is the equation's, for each molecule that was added since the row before, and is negative where that is favourable. Heights are those of each molecule's top atom above the clean face's four highest heavy atoms. The hidden share and the widest opening (a circle's diameter) are of the molecules' van der Waals spheres, seen from straight above. The spacing is the mean distance to the nearest molecule's foot. Charges are Bader's, for each molecule's largest fragment. All but the energies are r²SCAN+rVV10's.", "in_order": [{"molecules": 0, "per_nm2": 0.0, "protons_on_the_face": {"O–H": 8}, "dipole_e_Å": 0.48, "levels_from_the_vacuum_eV": {"highest_filled": -4.22, "lowest_empty": -2.65}}, {"molecules": 1, "per_nm2": 0.7, "energy_of_adding_eV": {"r²SCAN+rVV10": -0.08, "rev-vdW-DF2": -0.02, "optB88-vdW": -0.11, "HSE06-D3(BJ)": -0.25, "r²SCAN+rVV10 in VASP": -0.1}, "bonds_to_the_face": {"N–Zn": {"for_each_molecule": 1.0, "mean_Å": 1.96}}, "heights_Å": [4.0], "spacing_Å": 12.9, "hidden_share": 0.22, "widest_opening_Å": 8.3, "charge_e": -0.69, "protons_on_the_face": {"O–H": 7}, "dipole_e_Å": -0.01, "levels_from_the_vacuum_eV": {"highest_filled": -4.23, "lowest_empty": -3.23}}, {"molecules": 2, "per_nm2": 1.4, "bonds_to_the_face": {"N–Zn": {"for_each_molecule": 1.0, "mean_Å": 1.95}}, "heights_Å": [3.6, 4.0], "spacing_Å": 3.3, "hidden_share": 0.46, "widest_opening_Å": 7.1, "charge_e": -0.67, "protons_on_the_face": {"O–H": 6}, "dipole_e_Å": -0.5, "levels_from_the_vacuum_eV": {"highest_filled": -4.41, "lowest_empty": -3.82}}, {"molecules": 3, "per_nm2": 2.1, "bonds_to_the_face": {"N–Zn": {"for_each_molecule": 1.0, "mean_Å": 1.95}, "C–Zn": {"for_each_molecule": 0.3, "mean_Å": 2.3}}, "heights_Å": [3.0, 4.1, 4.6], "spacing_Å": 4.2, "hidden_share": 0.61, "widest_opening_Å": 5.5, "charge_e": -0.65, "protons_on_the_face": {"O–H": 5}, "dipole_e_Å": -0.58, "levels_from_the_vacuum_eV": {"highest_filled": -4.41, "lowest_empty": -3.89}}, {"molecules": 4, "per_nm2": 2.8, "bonds_to_the_face": {"N–Zn": {"for_each_molecule": 1.0, "mean_Å": 1.94}, "C–Zn": {"for_each_molecule": 0.5, "mean_Å": 2.3}}, "heights_Å": [3.8, 3.8, 4.0, 4.0], "spacing_Å": 4.5, "hidden_share": 0.81, "widest_opening_Å": 2.3, "charge_e": -0.62, "protons_on_the_face": {"O–H": 4}, "dipole_e_Å": -0.62, "levels_from_the_vacuum_eV": {"highest_filled": -4.57, "lowest_empty": -3.91}}, {"molecules": 5, "per_nm2": 3.5, "bonds_to_the_face": {"N–Zn": {"for_each_molecule": 1.2, "mean_Å": 2.0}, "C–Zn": {"for_each_molecule": 0.4, "mean_Å": 2.27}}, "hydrogen_bonds": {"its N–H to the face's O": {"for_each_molecule": 0.2, "mean_Å": 2.16}}, "heights_Å": [2.5, 4.0, 4.8, 5.0, 5.2], "spacing_Å": 4.2, "hidden_share": 0.91, "widest_opening_Å": 1.6, "charge_e": -0.61, "protons_on_the_face": {"O–H": 3}, "dipole_e_Å": -0.89, "levels_from_the_vacuum_eV": {"highest_filled": -4.52, "lowest_empty": -4.25}}, {"molecules": 6, "per_nm2": 4.2, "energy_of_adding": "In r²SCAN+rVV10 it's +0.35 eV between the first search's packings, and +0.18 between the lowest forms found. What lowered one of the two cells may lower the other too, so it probably lies between those.", "bonds_to_the_face": {"N–Zn": {"for_each_molecule": 1.7, "mean_Å": 2.06}}, "hydrogen_bonds": {"the face's O–H to its N": {"for_each_molecule": 0.2, "mean_Å": 1.98}}, "heights_Å": [3.9, 4.9, 4.9, 5.0, 5.2, 5.2], "spacing_Å": 3.7, "hidden_share": 0.91, "widest_opening_Å": 2.6, "charge_e": -0.6, "protons_on_the_face": {"O–H": 2}, "dipole_e_Å": -0.76, "levels_from_the_vacuum_eV": {"highest_filled": -4.5, "lowest_empty": -4.09}}, {"molecules": 7, "per_nm2": 4.9, "is": "the full layer", "bonds_to_the_face": {"N–Zn": {"for_each_molecule": 1.7, "mean_Å": 2.07}}, "heights_Å": [4.1, 4.9, 5.0, 5.1, 5.1, 5.3, 5.4], "spacing_Å": 3.4, "hidden_share": 0.99, "widest_opening_Å": 0.8, "charge_e": -0.59, "protons_on_the_face": {"O–H": 1}, "dipole_e_Å": -0.69, "levels_from_the_vacuum_eV": {"highest_filled": -4.46, "lowest_empty": -3.99}}, {"molecules": 8, "per_nm2": 5.5, "is": "one more than the full layer", "bonds_to_the_face": {"N–Zn": {"for_each_molecule": 2.0, "mean_Å": 2.1}}, "heights_Å": [4.7, 4.8, 5.0, 5.0, 5.1, 5.2, 5.2, 5.3], "spacing_Å": 3.4, "hidden_share": 1.0, "widest_opening_Å": 0.2, "charge_e": -0.59, "dipole_e_Å": -0.63, "levels_from_the_vacuum_eV": {"highest_filled": -4.44, "lowest_empty": -3.9}}]}, "full_layer": {"criterion": "By our own criterion the layer is full once further molecules would each gain over 0.8 eV less than the first, on average. That is, roughly and within bounds of our own, how much more weakly a molecule could bind and still be taken up and stay at 200 °C.", "molecules": 7, "per_nm2": 4.9, "count_by_each_method_among_the_listed_coverages": {"r²SCAN+rVV10": 7, "rev-vdW-DF2": 7, "optB88-vdW": 7, "HSE06-D3(BJ)": 7}}, "values": [{"quantity": "the energy of adding the first molecule"}, {"quantity": "the mean energy of adding a molecule, up to the full layer", "eV": {"r²SCAN+rVV10": 0.05, "rev-vdW-DF2": 0.08, "optB88-vdW": -0.06, "HSE06-D3(BJ)": -0.1, "r²SCAN+rVV10 in VASP": 0.03}, "agreement": "The slab's 4 methods with dispersion disagree on the sign, and span 0.18 eV, or 360% of r²SCAN+rVV10's value."}], "structure": {"about": "The full layer as r²SCAN+rVV10 relaxed it, in Å, without the hydrogens on carbon. The vacuum lies along +z.", "cell_in_the_plane": [[12.9, 0.0], [-6.45, 11.17]], "molecules": ["N 1.83 9.19 17.18; C 1.05 9.42 18.29; C -0.16 10.13 18.19; C -0.95 10.37 19.30; C -0.57 9.92 20.56; C 0.63 9.22 20.68; C 1.43 8.97 19.58; H 2.74 8.84 17.46", "N 4.20 2.87 16.99; C 3.61 2.90 18.27; C 4.32 2.45 19.39; C 3.75 2.45 20.66; C 2.45 2.90 20.84; C 1.73 3.34 19.74; C 2.29 3.32 18.47; H 5.11 2.44 17.13", "N 5.84 11.45 16.94; C 5.40 11.60 18.29; C 4.14 11.21 18.72; C 3.82 11.23 20.08; C 4.74 11.66 21.02; C 5.99 12.09 20.59; C 6.31 12.05 19.25; H 6.80 11.11 17.05", "N 0.58 5.88 16.98; C -0.35 5.43 17.95; C -0.70 6.26 19.02; C -1.60 5.83 19.99; C -2.21 4.59 19.89; C -1.88 3.75 18.84; C -0.94 4.16 17.88; H 1.26 6.47 17.45", "N -4.08 10.57 17.30; C -4.15 9.72 18.38; C -4.09 10.16 19.72; C -4.15 9.27 20.77; C -4.24 7.90 20.55; C -4.30 7.45 19.24; C -4.28 8.34 18.18; H -4.02 11.54 17.61", "N 4.91 7.92 16.95; C 4.78 7.47 18.29; C 5.38 8.18 19.34; C 5.18 7.80 20.66; C 4.38 6.70 20.96; C 3.79 5.98 19.92; C 3.99 6.36 18.60; H 5.14 8.91 17.04", "N 7.86 1.86 16.99; C 7.64 2.59 18.17; C 7.80 1.98 19.42; C 7.56 2.66 20.61; C 7.11 3.97 20.58; C 6.89 4.58 19.36; C 7.16 3.91 18.17; H 7.99 0.89 17.29"], "atoms_of_the_face_that_they_are_bonded_to": "Zn 6.54 1.72 15.42; Zn -0.18 1.73 15.47; Zn 4.63 4.37 15.51; Zn 3.46 7.47 15.46; Zn 1.67 9.98 15.43; Zn -4.75 10.19 15.50; Zn 0.08 7.29 15.50; Zn 6.27 7.43 15.48; Zn 4.91 10.43 15.43; Zn 3.19 1.91 15.48; Zn 9.36 1.81 15.42; Zn 1.41 4.79 15.46"}, "notes_on_the_results": {"doubts": ["At 200 °C, with the inhibitor at 100 Pa and what it gives off at 0.1 Pa, this layer's free energy is up to 0.9 eV a cell above that of a layer of 4 molecules, by r²SCAN+rVV10 and a lone molecule's thermal terms. So it would fill only with more of the inhibitor, or less of that gas."]}, "run_times": ["search for a layer's packing with the learned potential PET-MAD and D3(BJ), 9 runs (165 to 269 atoms): 8 to 1,103 s each on 32 vCPUs (AMD EPYC).", "r²SCAN+rVV10 relaxation in our DFT code, with the learned potential PET-MAD choosing the steps, 3 runs (152 to 218 atoms): 30 to 572 s each on 16 vCPUs (AMD EPYC, Intel Xeon).", "r²SCAN+rVV10 single point in our DFT code, with a search for lower electronic states, 11 runs (152 to 240 atoms): 126 to 711 s each on 16 vCPUs (AMD EPYC, Intel Xeon).", "anneals by molecular dynamics, and relaxations with a learned potential, and not DFT, 8 runs (163 to 240 atoms): 109 to 154 s each on one shared H100.", "r²SCAN+rVV10 start of a relaxation in our DFT code, with the learned potential PET-MAD choosing the steps, 40 runs (163 to 240 atoms): 56 to 920 s each on 16 vCPUs (AMD EPYC, Intel Xeon).", "r²SCAN+rVV10 relaxation of a molecule in our DFT code, with the learned potential PET-MAD choosing the steps, 2 runs (3 to 14 atoms): 14 to 20 s each on 8 vCPUs (AMD EPYC).", "r²SCAN+rVV10 single point of a molecule in our DFT code, with a search for lower electronic states, 2 runs (3 to 14 atoms): 18 to 36 s each on 8 vCPUs (AMD EPYC).", "search for a layer's weakest molecule with the learned potential PET-MAD and D3(BJ) (243 atoms): 158 s on 16 vCPUs (Intel Xeon).", "rev-vdW-DF2 single point in our DFT code, with a search for lower electronic states, 9 runs (152 to 240 atoms): 88 to 299 s each on 16 vCPUs (AMD EPYC, Intel Xeon).", "optB88-vdW single point in our DFT code, with a search for lower electronic states, 9 runs (152 to 240 atoms): 58 to 384 s each on 16 vCPUs (AMD EPYC, Intel Xeon).", "HSE06-D3(BJ) single point in our DFT code, with a search for lower electronic states, 9 runs (152 to 240 atoms): 390 to 888 s each on 16 vCPUs (AMD EPYC, Intel Xeon).", "rev-vdW-DF2 single point of a molecule in our DFT code, with a search for lower electronic states, 2 runs (3 to 14 atoms): 19 to 41 s each on 8 vCPUs (AMD EPYC, Intel Xeon).", "optB88-vdW single point of a molecule in our DFT code, with a search for lower electronic states, 2 runs (3 to 14 atoms): 20 to 41 s each on 8 vCPUs (AMD EPYC, Intel Xeon).", "HSE06-D3(BJ) single point of a molecule in our DFT code, with a search for lower electronic states, 2 runs (3 to 14 atoms): 27 to 42 s each on 8 vCPUs (AMD EPYC, Intel Xeon)."]}